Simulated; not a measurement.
{"property": "core-level binding energies and their shifts (XPS)", "surface": "bare NiSi(010), in the setting Pnma, whose b is the shortest axis", "species": "CF2 (difluorocarbene), adsorbed whole. Its C is bonded to 2 Si of the surface. Within the slab 2 Ni–Si bonds opened.", "structure_from": "r²SCAN+rVV10 in our DFT code relaxed it, after a search with a learned potential. It's the lowest structure found in which the adsorbate stays whole, but the search also met a lower product of a reaction. In that functional it lies at -2.78 eV from the clean slab and the free adsorbate.", "series": ["Core levels after adsorption of CFx on bare NiSi(010), in the setting Pnma, whose b is the shortest axis, changing the number of F", "Core levels after adsorption of CF2 on bare silicides and aluminides, changing the compound"], "slab": "The slab was cut from the bulk crystal, with 5 atomic layers. The lowest 2 are held at the bulk's places. Here its cell has 40 Ni, 40 Si, C and 2 F in all, on 1.13 nm², which makes 0.89 of the added species per nm². This five-layer slab takes a (1×2) distortion of up to 0.5 Å, which is calculated and not a measured one, and an adsorbate can change it. The clean face is metastable, as a rearranged form of a slab of 80 atoms lies about 0.1 eV lower in r²SCAN+rVV10.", "definition": "A binding energy is the energy that takes one electron out of that atom's core shell, with the other electrons relaxed and the nuclei held, as in the main line of an X-ray photoelectron spectrum (XPS). It counts from the Fermi level. For a shift from a gas, the clean face's work function is added. A shift is this line less the other, so that a positive one is a higher binding energy. Its initial-state part is the change in the depth of the shell's Kohn–Sham level without a hole, and its final-state part is the rest, which is negative where the hole is better screened. Satellites, multiplets and vibrations are left out.", "method": "Plane-wave PAW DFT in VASP 6.6.1, in r²SCAN, RPBE and PBEsol, all on that one structure, with a cutoff of 450 eV, real-space projectors, Gaussian smearing of 0.15 eV, a shifted 3×3 mesh, and the Coulomb kernel cut off across the vacuum. The PAW files are Ni, Si_GW, C and F. Each energy is the difference of two self-consistent total energies, with and without the hole (ΔSCF). The hole is spherical and has no spin, and the rest of the core is frozen. The runs have no spin. The electron goes to the Fermi level. Our own classical correction, for a charge and its mirror image with the calculated dipole, takes out the repulsion of the hole's periodic images. Charges are Bader's, from critic2, and count the hole's own. They're only a rough guide to a shift, since a hole makes its atom's basin swell, and the border between two atoms of one element moves easily. So a species' gain of Bader electrons overstates what the hole draws from the slab, most of all where its atom is bonded to the surface. A bond here is a distance within about 0.4 Å of the sum of two covalent radii.", "scale": "The calculation gives only differences, so each functional is made to match one measured line of each element, which no shift depends on: C 1s at 290.84 eV in CH4 gas (as given by Wang and Chong, 2025); F 1s at 694.31 eV in HF gas (as given by Beach, 1985); Si 2p3/2 at 107.1 eV in SiH4 gas (our estimate from the 107.3 eV that Ozaki et al., 2016 give for Si 2p, which we take for the doublet's centre); Ni 2p3/2 at 852.8 eV from the Fermi level in NiAl (as given by Hsu et al., 1988).", "known_errors": "Our lab check was on faces of metals, clean and with atoms or small molecules. r²SCAN missed 19 measured shifts of the substrate's own top atoms by 0.07 eV on average, or 20% of their mean size (RPBE by 0.06 eV and PBEsol by 0.06 eV), and by 0.1 at most, and had the right sign in 15 of the 15 of 0.2 eV or more. It missed 34 binding energies by 0.20 eV on average, or 0.05% (RPBE by 0.26 eV and PBEsol by 0.27 eV), and by 0.7 at most. In a change of those from one species or surface to another it missed by 0.29 eV, or 23% of the changes' mean size. That met our own marks. It had no case like this one, with such a species on this sort of substrate, so these values' errors may be larger. The scale of Ni is set in a metallic crystal, and carries over to other materials less well. On such scales r²SCAN's binding energies of gases were off from measurements by -0.1 to +0.1 eV for Sn, -1.2 to -0.3 eV for Ti, -1.1 to -0.3 eV for Cr, +0.3 to +0.4 eV for Fe and +0.2 to +0.9 eV for Co (at most 0.3%), and no other element was tested. A distance between such a line and another element's has that error too, and shifts between like compounds should be surer. On the molecules by which we chose the PAW files, r²SCAN's shifts differed on average from those of all-electron PySCF, whose whole core relaxes, by 0.05 eV for C (1%; 10 molecules; 0.03 eV in the final-state part alone), 0.03 eV for F (3%; 8 molecules; 0.01 eV in the final-state part alone), 0.18 eV for Si (7%; 6 molecules; 0.11 eV in the final-state part alone) and 0.08 eV for Ni (8%; 3 molecules; 0.23 eV in the final-state part alone). In tests on Al, Cu or Ru, a line moved by 0.02 eV on average and 0.07 at most with the holes twice as far apart, at the same coverage (6 holes, in PBEsol); by 0.01 eV on average and 0.02 at most with a finer k-mesh (6 holes, in PBEsol); by 0.04 eV on average and 0.14 at most with a cutoff of 600 eV and exact projectors (6 holes, in r²SCAN). At the top of a tall species the holes' distance moved one by 0.11 eV. No thicker slab of a metal was tested. No shift of a surface species from a free molecule was checked against measurements, and such a one also has the error of the face's vacuum level. The lines are for this coverage, and include the field of the species in the other cells. In three PBEsol tests outside metals, a quarter of the coverage moved a line by 0.14 to 0.37 eV, or 14 to 27% of the species' change to the vacuum level. A line also depends on its structure: bonds 0.02 Å shorter moved one molecule's Hf 4f by 0.22 eV.", "substrate": {"about": "Its own lines are of a hole in a supercell of 96 atoms of the bulk crystal, at the slab's calculated lattice. The scales' crystals have lattices of their own, so even a pure metal's line can differ a little from the one that sets its scale.", "binding_energy_eV": {"Ni 2p3/2": {"r²SCAN": 853.74, "RPBE": 853.68, "PBEsol": 853.66}, "Si 2p3/2": {"r²SCAN": 99.57, "RPBE": 99.68, "PBEsol": 99.77}}, "clean_face's_work_function_eV": {"r²SCAN": 4.72, "RPBE": 4.54, "PBEsol": 4.73}, "work_function_with_the_species_in_r²SCAN_eV": 5.13}, "lines": [{"line": "C 1s", "atom": "C1", "which_is": "C in CF2, bonded to 2 F, and to 2 Si of the surface", "atoms_like_it_with_itself": 1, "bond_lengths_ang": {"F": [1.35, 1.41], "surface Si": [1.99, 2.0]}, "height_over_the_clean_face's_outermost_heavy_atom_ang": 1.3, "binding_energy_eV": {"r²SCAN": 286.94, "RPBE": 286.88, "PBEsol": 287.05}, "shifts": [{"from": "free CF2's C bonded to 2 F", "eV": {"r²SCAN": -6.54, "RPBE": -6.46, "PBEsol": -6.33}, "initial-state_part_in_r²SCAN_eV": -1.18, "final-state_part_in_r²SCAN_eV": -5.36}], "in_r²SCAN": {"bader_charge_without_and_with_the_hole_e": [0.07, -0.22], "species'_gain_of_bader_electrons_with_the_hole": 0.67, "correction_for_the_hole's_images_already_included_eV": -0.01}}, {"line": "F 1s", "atom": "F2", "which_is": "F in CF2, bonded to C", "atoms_like_it_with_itself": 2, "bond_lengths_ang": {"C": [1.35]}, "height_over_the_clean_face's_outermost_heavy_atom_ang": 2.4, "binding_energy_eV": {"r²SCAN": 685.95, "RPBE": 685.97, "PBEsol": 686.03}, "shifts": [{"from": "free CF2's F bonded to C", "eV": {"r²SCAN": -4.82, "RPBE": -4.84, "PBEsol": -4.77}, "initial-state_part_in_r²SCAN_eV": -1.61, "final-state_part_in_r²SCAN_eV": -3.21}], "in_r²SCAN": {"bader_charge_without_and_with_the_hole_e": [-0.68, 0.02], "species'_gain_of_bader_electrons_with_the_hole": 0.54, "range_of_the_like_atoms'_initial-state_shifts_from_this_one_eV": [0.0, 0.08], "correction_for_the_hole's_images_already_included_eV": -0.05}}, {"line": "Si 2p3/2", "atom": "Si3", "which_is": "surface Si bonded to 4 Ni and Si, and to C of the species", "atoms_like_it_with_itself": 1, "bond_lengths_ang": {"Ni": [2.3, 2.3, 2.4, 2.41], "Si": [2.49], "species C": [2.0]}, "height_over_the_clean_face's_outermost_heavy_atom_ang": 0.1, "binding_energy_eV": {"r²SCAN": 99.22, "RPBE": 99.31, "PBEsol": 99.43}, "shifts": [{"from": "the substrate's own line", "eV": {"r²SCAN": -0.35, "RPBE": -0.36, "PBEsol": -0.34}, "initial-state_part_in_r²SCAN_eV": -0.38, "final-state_part_in_r²SCAN_eV": 0.03}], "in_r²SCAN": {"bader_charge_without_and_with_the_hole_e": [0.87, -0.07], "correction_for_the_hole's_images_already_included_eV": 0.0}}, {"line": "Si 2p3/2", "atom": "Si4", "which_is": "surface Si bonded to 4 Ni, and to C of the species", "atoms_like_it_with_itself": 1, "bond_lengths_ang": {"Ni": [2.31, 2.31, 2.32, 2.36], "species C": [1.99]}, "height_over_the_clean_face's_outermost_heavy_atom_ang": 0.1, "binding_energy_eV": {"r²SCAN": 99.11, "RPBE": 99.22, "PBEsol": 99.33}, "shifts": [{"from": "the substrate's own line", "eV": {"r²SCAN": -0.46, "RPBE": -0.46, "PBEsol": -0.43}, "initial-state_part_in_r²SCAN_eV": -0.38, "final-state_part_in_r²SCAN_eV": -0.08}], "in_r²SCAN": {"bader_charge_without_and_with_the_hole_e": [0.92, 0.02], "correction_for_the_hole's_images_already_included_eV": 0.0}}], "agreement_of_the_functionals": {"shifts_whose_sign_they_agree_on": 4, "shifts_whose_sign_they_disagree_on": 0, "their_mean_span": "0.08 eV, or 3% of the shifts' mean size"}, "clean_face's_top_atoms'_binding_energies_in_r²SCAN_eV": ["Si bonded to 4 Ni and Si, 0.0 Å deep: 98.99", "Si bonded to 5 Ni, 0.0 Å deep: 99.49", "Si bonded to 6 Ni and Si, 1.7 Å deep: 99.35"], "structure": {"about": "In Å, with z along the outward normal. The atoms with lines are numbered, and the rest of the species and the slab's nearest atoms follow.", "cell_ang": [[10.179, 0.0, 0.0], [0.0, 11.095, 0.0], [0.0, 0.0, 20.0]], "atoms": ["C1 0.00 0.00 0.00", "F2 0.50 0.69 1.05", "Si3 -1.11 1.08 -1.26", "Si4 1.18 -0.93 -1.29", "F -0.77 -1.04 0.56", "Ni -0.40 3.26 -1.48", "Ni -2.88 2.54 -1.40", "Ni 2.25 0.36 -2.88", "Ni -0.46 -2.56 -1.36", "Ni 2.10 -3.07 -1.45", "Ni -0.29 -0.31 -3.03", "Ni -2.79 0.34 -2.82", "Si 0.58 1.87 -2.92", "Si 3.15 -1.78 -2.90", "Si 0.54 -3.67 -2.96", "Si -1.98 3.78 -2.99", "Si 1.34 -0.87 -4.62", "Si -1.26 0.96 -4.63", "Si 3.88 1.15 -1.35", "Si -3.76 -1.06 -1.32", "Si -1.93 -1.84 -2.92", "Ni 2.15 2.54 -1.43"]}, "run_times": ["the ground state of a slab in VASP, in PBEsol and then RPBE and then r²SCAN (83 atoms): 1,364 s on 16 vCPUs (Intel Xeon).", "a core hole of a slab in VASP, in PBEsol and then RPBE and then r²SCAN, 4 runs (83 atoms): 1,461 to 2,006 s each on 16 vCPUs (AMD EPYC)."]}